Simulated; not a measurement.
{"formula": "LaMg11Cu", "space_group": "C2/m", "property": "electric field gradients and quadrupole couplings", "method": {"name": "r²SCAN", "program": "dft", "known_error": "In our tests on 74 crystals, 83 quadrupole couplings of various elements lay typically 10% from the measured ones, and within 25% four times in five, though small ones can be far off."}, "notes": ["The gradients are for atoms at rest. Vzz is the tensor's principal value of largest size. A coupling is the size of eQVzz/h, for the isotope's tabulated quadrupole moment Q (Stone, IAEA, INDC(NDS)-0833, 2021). A site's number counts its element's sites in the structure's order."], "caution": "Some of these results are doubtful; see the notes after them.", "structure": {"cell": {"a": 5.694, "b": 14.446, "c": 7.679, "beta": 110.38}, "sites": [["La", "2a", 0, 0, 0], ["Mg", "2c", 0, 0, 0.5], ["Mg", "4e", 0.25, 0.25, 0], ["Mg", "8j", 0.0977, 0.3961, 0.2233], ["Mg", "8j", 0.1833, 0.1717, 0.3593], ["Cu", "2d", 0, 0.5, 0.5]], "relaxed_in": "r²SCAN", "starting_structure": "a calculated one from the Alexandria database"}, "values": {"sites": {"La": {"Vzz_1e21_V_per_m2": 3.2, "asymmetry": 0.05, "isotope": "139La", "quadrupole_coupling_size_MHz": 15.9, "highest_NQR_line_MHz": 3.41}, "Mg1": {"Vzz_1e21_V_per_m2": -0.57, "asymmetry": 0.99, "isotope": "25Mg", "quadrupole_coupling_size_MHz": 2.75, "highest_NQR_line_MHz": 0.727}, "Mg2": {"Vzz_1e21_V_per_m2": 0.62, "asymmetry": 0.19, "isotope": "25Mg", "quadrupole_coupling_size_MHz": 3.0, "highest_NQR_line_MHz": 0.894}, "Mg3": {"Vzz_1e21_V_per_m2": 0.61, "asymmetry": 0.83, "isotope": "25Mg", "quadrupole_coupling_size_MHz": 2.92, "highest_NQR_line_MHz": 0.793}, "Mg4": {"Vzz_1e21_V_per_m2": 0.4, "asymmetry": 0.42, "isotope": "25Mg", "quadrupole_coupling_size_MHz": 1.91, "highest_NQR_line_MHz": 0.555}, "Cu": {"Vzz_1e21_V_per_m2": -1.43, "asymmetry": 0.19, "Vzz_axis": "at 60° to its shortest bond (to Mg)", "isotope": "63Cu", "quadrupole_coupling_size_MHz": 7.59, "highest_NQR_line_MHz": 3.82}}}, "ground_state": {"method": "r²SCAN", "program": "dft", "energy_above_hull_meV_per_atom": 19, "magnetic_order": "none"}, "notes_on_the_results": {"notes": ["At Cu, a coarser mesh of k-points changes the gradient by 5%.", "By Löwdin's projections, Cu's d orbitals hold 9.85 electrons, and dxy + dx²−y² − (dxz + dyz)/2 − dz² is 0.00, with z along the axis of Vzz. These counts move charge from anions to cations, so they compare only between sites with like neighbours, and to about 0.03 electron. A positive imbalance makes Vzz more positive, but uneven p orbitals, which aren't counted, often outweigh it.", "At La, Mg1, Mg2, Mg3 and Mg4, a coarser mesh of k-points may change the gradient by up to a quarter, or by 0.04 × 10²¹ V/m² where it is small.", "Where the asymmetry is near 1, Vzz's sign and axis say little."]}, "run_times": {"this_property": ["r²SCAN single point with electric field gradients, 2 runs (13 atoms): 14 s (375 k-points) and 28 s (768 k-points) on 16 vCPUs (AMD EPYC).", "r²SCAN single point (13 atoms, 375 k-points): 23 s on 16 vCPUs (AMD EPYC).", "Together these used 17 vCPU-minutes."]}}